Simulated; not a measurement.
{"formula": "KTaO3", "space_group": "Pm-3m", "property": "sound speeds, the Debye temperature, and rough estimates of the thermal conductivity", "method": {"name": "Christoffel's equation for sound, starting from the crystal as relaxed in revTPSS", "program": "VASP 6.6.1", "run_in": "revTPSS", "by_quantity": ["Debye temperature, longitudinal speed of sound, transverse speed of sound: revTPSS, from the elastic constants"], "in_general": "The elastic constants, from strained cells in the ground state's own method, give the speeds and the Debye temperature. Cahill's model gives the conductivity of a glass, and Slack's formula a rough one for the crystal, with no scattering calculated and the anharmonicity guessed from Poisson's ratio. In our test on 51 measured crystals, with r²SCAN's elastic constants, Slack's was typically off by a factor of 2.6, either way. The ground state's own program gives the stresses. Our own scripts fit the elastic constants to them, and apply the published formulas."}, "structure": {"cell": {"a": 4.003}, "sites": [["K", "1a", 0, 0, 0], ["Ta", "1b", 0.5, 0.5, 0.5], ["O", "3c", 0, 0.5, 0.5]], "relaxed_in": "revTPSS", "starting_structure": "a measured one from the Crystallography Open Database"}, "values": {"longitudinal_sound_speed_of_a_polycrystal_in_km/s": 7.32, "shear_sound_speed_of_a_polycrystal_in_km/s": 4.31, "Debye_mean_of_the_sound_speeds_in_km/s": 4.73, "highest_sound_speed_in_any_direction_in_km/s": 8.03, "lowest_sound_speed_in_any_direction_in_km/s": 3.8, "acoustic_impedance_of_a_polycrystal_in_MRayl": 50.8, "Debye_temperature_from_the_elastic_constants_in_K": 602, "least_lattice_thermal_conductivity_at_300_K_by_Cahill's_model_in_W/(m_K)": 1.28, "lattice_thermal_conductivity_at_300_K_by_Slack's_formula_in_W/(m_K)": 49.2}, "notes_on_the_results": {"notes": ["Sound, from the elastic constants by VASP's revTPSS: in a polycrystal 7.32 km/s lengthwise and 4.31 in shear, from a bulk modulus of 200 GPa, a shear modulus of 129 GPa and a density of 6.94 g/cm³. Its acoustic impedance is 50.8 MRayl.", "The three waves' speeds in km/s are 8.03, 3.80 and 3.80 along a. Over all directions they range from 3.80 to 8.03.", "Debye temperature: 602 K, from a mean speed of 4.73 km/s, which is over the single crystal's directions and weights the slowest waves most.", "Cahill's model gives 1.28 W/(m K) at 300 K for the conductivity that its lattice would have as a glass, which is roughly the least that it could have.", "Slack's formula gives 49 W/(m K) at 300 K, for 5 atoms in the primitive cell and a Grüneisen parameter of 1.43, which is only guessed from Poisson's ratio, 0.23. No scattering of phonons was calculated."]}, "run_times": {"this_calculation": ["The learned potential PET-OMat, finite-difference Hessian to precondition DFT's relaxation, 2 runs (5 atoms): 1 s each on 4 vCPUs (AMD EPYC).", "VASP, revTPSS relaxation in a fixed cell for the elastic constants, 2 runs (5 atoms, 7×7×7 k-mesh, 1 step): 43 to 45 s each on 4 vCPUs (Intel Xeon).", "Together these used 6.0 vCPU-minutes."]}}